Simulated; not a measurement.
{"formula": "ZnAlPSe", "space_group": "R3m", "property": "quasiparticle band gap", "method": {"name": "G₀W₀ from r²SCAN, without phonons or spin–orbit coupling, but for the values that name the coupling", "program": "dft", "known_error": "In our tests on 44 semiconductors without heavy atoms, none an oxide, G₀W₀ from r²SCAN missed the measured band gap by 0.15 eV on average, and was more often too wide."}, "notes": ["For the gap with spin–orbit coupling, each band edge is moved as the coupling moves it in r²SCAN.", "The DFT code gives the quasiparticle levels, and our own scripts extrapolate them in plane waves and k-points and interpolate them onto a denser mesh of k-points.", "Coordinates of k are in the reciprocal axes of the conventional cell."], "structure": {"cell": {"a": 3.924, "c": 19.337}, "sites": [["Zn", "3a", 0, 0, 0], ["Al", "3a", 0, 0, 0.4908], ["P", "3a", 0, 0, 0.1207], ["Se", "3a", 0, 0, 0.617]], "relaxed_in": "r²SCAN", "starting_structure": "a calculated one, made by putting other elements into a structure from the Materials Project or the Crystallography Open Database and relaxing it with the learned potential PET-OMat"}, "values": {"band_gap_eV": 3.31, "gap_type": "indirect", "valence_top_at": "Γ", "conduction_bottom_at": "zone-boundary point k = (0, 0.5, 1)", "least_direct_gap_eV": 3.44, "least_direct_gap_at": "Γ", "numerical_error_eV": 0.07, "quasiparticle_weight_at_valence_top": 0.78, "quasiparticle_weight_at_conduction_bottom": 0.81, "gap_between_the_same_states_in_r²SCAN_eV": 2.49, "gap_between_the_same_states_with_bare_exchange_eV": 8.3, "band_gap_with_spin_orbit_eV": 3.24, "least_direct_gap_with_spin_orbit_eV": 3.36}, "ground_state": {"method": "r²SCAN", "program": "dft", "energy_above_hull_meV_per_atom": 9, "band_gap_eV": 2.49, "magnetic_order": "none"}, "notes_on_the_results": {"notes": ["On 196 k-points, with the screening and the empty bands cut off at 100 eV, G₀W₀'s gap is an unconverged 3.06 eV. Extrapolating the mesh, from 128 and 196 points, changes that by +0.01 eV. Extrapolating the basis, by runs with harder PAW files and cutoffs of up to 400 eV on a coarser mesh, and by a remainder that is fitted to higher cutoffs in small cells, changes it by +0.25 eV. The numerical error is about ±0.07 eV, mostly from the basis."]}, "run_times": {"this_property": ["G₀W₀@r²SCAN quasiparticle energies with their ground state, 6 runs (4 atoms): from 6 s (4 k-points, 213 bands, 100 eV screening cutoff) to 39 s (128 k-points, 213 bands, 100 eV screening cutoff) on 4 vCPUs (AMD EPYC), summing to 1.9 min.", "G₀W₀@r²SCAN quasiparticle energies with their ground state (4 atoms, 196 k-points, 213 bands, 100 eV screening cutoff): 18 s on 16 vCPUs (AMD EPYC).", "r²SCAN single point with band energies (4 atoms, 108 k-points, bands at 41 k-points): 8 s on 4 vCPUs (AMD EPYC).", "r²SCAN+SOC single point with band energies (4 atoms, 108 k-points, with a search for the band edges over many further k-points): 4 s on 16 vCPUs (AMD EPYC).", "Together these used 14 vCPU-minutes."]}}